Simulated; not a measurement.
{"formula": "ReTc", "space_group": "P-6m2", "property": "Bader charges", "method": {"name": "r²SCAN, with Bader's analysis of the density", "program": "our DFT code", "known_error": "In our tests on over 100 crystals, our DFT code's and VASP's mean charges of an element differed by 0.01 e in the median, and by about 0.3 e at most, in perchlorates, where our DFT code's match a calculation with all the electrons."}, "notes": ["A Bader charge is not an oxidation state: in a salt it's usually smaller, and in an alloy it also counts how the atoms share the space.", "Our own script averages the atoms' charges, and gives any maximum of the density on a bond between two like atoms of a non-metal or metalloid to those atoms.", "Electrons between the atoms, as in an electride, count as an atom's unless the density has a maximum there.", "The values leave out spin–orbit coupling."], "structure": {"cell": {"a": 2.746, "c": 4.429}, "sites": [["Re", "1a", 0, 0, 0], ["Tc", "1d", "1/3", "2/3", 0.5]], "relaxed_in": "r²SCAN", "starting_structure": "a calculated one from the Materials Project"}, "values": {"mean_charges_e": {"Re": -0.05, "Tc": 0.05}, "mean_basin_volumes_Å3": {"Re": 15.0, "Tc": 13.9}}, "ground_state": {"method": "r²SCAN", "program": "our DFT code", "energy_above_hull_meV_per_atom": 2, "magnetic_order": "none"}, "run_times": {"this_property": ["Our DFT code, r²SCAN single point with Bader charges (2 atoms, 8,640 k-points): 8 s on 4 vCPUs (AMD EPYC)."]}}